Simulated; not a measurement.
{"formula": "FePdPt2", "space_group": "R3m", "property": "Bader charges", "method": {"name": "r²SCAN, with Bader's analysis of the density", "program": "our DFT code", "known_error": "In our tests on over 100 crystals, our DFT code's and VASP's mean charges of an element differed by 0.01 e in the median, and by about 0.3 e at most, in perchlorates, where our DFT code's match a calculation with all the electrons."}, "notes": ["A Bader charge is not an oxidation state: in a salt it's usually smaller, and in an alloy it also counts how the atoms share the space.", "Our own script averages the atoms' charges, and gives any maximum of the density on a bond between two like atoms of a non-metal or metalloid to those atoms.", "Electrons between the atoms, as in an electride, count as an atom's unless the density has a maximum there.", "The values leave out spin–orbit coupling.", "The remaining notes are on the crystal's structure and ground state.", "r²SCAN puts the magnetic metals Cr, Fe and Co too low in energy beside many of their compounds, so one that has been made can seem unstable, most of all where that element is among its competing phases.", "r²SCAN can give a metal moments that are too large, or that the real one lacks, and can choose the wrong order."], "structure": {"cell": {"a": 2.752, "c": 26.713}, "sites": [["Fe", "3a", 0, 0, 0], ["Pd", "3a", 0, 0, 0.1667], ["Pt", "3a", 0, 0, 0.4113], ["Pt", "3a", 0, 0, 0.5887]], "relaxed_in": "r²SCAN", "starting_structure": "a calculated one from the Alexandria database"}, "values": {"mean_charges_e": {"Fe": 0.72, "Pd": 0.02, "Pt": -0.37}, "mean_basin_volumes_Å3": {"Fe": 10.4, "Pd": 14.8, "Pt": 16.6}}, "ground_state": {"method": "r²SCAN", "program": "our DFT code", "energy_above_hull_meV_per_atom": 70, "magnetic_order": "ferromagnetic"}, "notes_on_the_results": {"notes": ["The remaining notes are on the crystal's structure and ground state.", "The crystal lies 70 meV per atom above another structure of this formula, one built by analogy with a form of FeNiPt₂, in space group P4/mmm."]}, "run_times": {"this_property": ["Our DFT code, r²SCAN single point with Bader charges (4 atoms, 3,456 k-points, spin-polarised): 62 s on 4 vCPUs (AMD EPYC)."]}}